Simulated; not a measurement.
{"formula": "Rh3Sn", "space_group": "P6_3/mmc", "property": "relaxed structure and formation energy", "method": {"name": "r²SCAN", "program": "dft", "known_error": "On alloys and other crystals with few anions or none in our tests, it missed measured formation enthalpies by 0.05 eV per atom and volumes by 1.5% on average. Its competing phases and elements may have used any of our builds. Put on one zero, their energies agreed within 0.13 meV per atom in nine of ten, but about one magnetic run in fifty ended in another state."}, "notes": ["A learned potential took the relaxation's first steps, and DFT finished it. No distortion of lower symmetry was looked for, except any that an order of spins or orbitals brings, so the crystal may be unstable against one.", "The values with spin–orbit coupling rest on a further run, with no atom moved. All the others leave it out.", "The hull is built from a list of measured and predicted phases of these elements, in the same method. Most of those were relaxed by a learned potential and then loosely by DFT, which in a few left the potential's cell as it was.", "In our tests the cohesive energies of 22 transition metals missed by 0.4 eV per atom on average, and a compound carries its elements' errors in proportion.", "The states at the Fermi level are averaged over about 0.1 eV.", "The formation energy is relative to fcc Rh and grey Sn.", "The relaxed crystal is itself among the listed phases, one from the Materials Project.", "r²SCAN puts grey tin, the reference for Sn, about 0.1 eV per atom too far below white tin, the metal (against the real difference in Mehl et al., arXiv:2010.07168). So a metal's formation energy can be about 0.1 eV too high for each Sn atom, as our fit to measured intermetallics also finds, with a wide scatter. That changes its energy above the hull only where elemental Sn is a competing phase."], "caution": "Some of these results are doubtful; see the notes after them.", "values": {"formation_energy_eV_per_atom": -0.268, "energy_above_hull_meV_per_atom": 21, "cohesive_energy_eV_per_atom": 5.16, "band_gap_eV": 0.0, "states_at_fermi_level_per_eV_per_atom": 0.79, "unenhanced_sommerfeld_coefficient_mJ_per_K2_per_mol_of_atoms": 1.86, "density_g_per_cm3": 11.74, "volume_Å3_per_atom": 15.11, "magnetic_order": "none", "formation_energy_with_spin_orbit_eV_per_atom": -0.264, "band_gap_with_spin_orbit_eV": 0.0, "states_at_fermi_level_with_spin_orbit_per_eV_per_atom": 0.81, "dimensions_of_bonding": 3, "is_polar": false, "nearest_neighbours_Å": {"Rh–Rh": 2.73, "Rh–Sn": 2.78}, "neighbours": {"Rh": "8 Rh (6 at 2.73 and 2 at 2.86 Å) and 4 Sn (2 at 2.78 and 2 at 2.80 Å) [anticuboctahedron]", "Sn": "12 Rh (6 at 2.78 and 6 at 2.80 Å) [anticuboctahedron]"}, "shortest_distances_of_other_pairs_Å": {"Sn–Sn": 3.93}, "lowest_mixture_of_other_formulas": [{"formula": "Rh2Sn", "space_group": "Pnma", "share_of_atoms": 0.75, "formation_energy_eV_per_atom": -0.373, "structure_is_from": "the Materials Project"}, {"formula": "Rh", "share_of_atoms": 0.25}], "energy_above_that_mixture_meV_per_atom": 12}, "structure": {"cell": {"a": 5.593, "c": 4.463}, "sites": [["Rh", "6h", 0.8371, 0.6742, 0.25], ["Sn", "2c", "1/3", "2/3", 0.25]], "relaxed_in": "r²SCAN", "before_relaxation": {"source": "a calculated one from the Materials Project", "space_group": "P6_3/mmc", "cell": {"a": 5.599, "c": 4.472}, "sites": [["Rh", "6h", 0.8372, 0.6744, 0.25], ["Sn", "2c", "1/3", "2/3", 0.25]]}}, "notes_on_the_results": {"notes": ["The crystal lies 21 meV per atom above another structure of this formula, one from our own calculations in space group I4/mmm. That structure has a formation energy of −0.289 eV per atom and 15.1 Å³ per atom, and is listed with 8 atoms in its primitive cell. On its own mesh of k-points, that structure's gap is zero in r²SCAN.", "No lower state came from starting with parallel or opposed spins. The first, coarse run had moments, which died in the relaxation."]}, "run_times": {"relaxation_and_ground_state": ["The learned potential PET-MAD, first guess at the structure, which DFT may not use (8 atoms): 11 s on 4 vCPUs (AMD EPYC).", "r²SCAN single point, 10 runs (8 atoms): from 3 s (384 k-points, light settings) to 33 s (891 k-points) on 4 vCPUs, summing to 2.9 min.", "r²SCAN single point, 2 runs (16 atoms, 192 k-points, spin-polarised, light settings): 8 to 12 s each on 16 vCPUs (AMD EPYC).", "r²SCAN relaxation, 2 runs (8 atoms, 441 k-points, spin-polarised, 5 steps): 15 to 22 s each on 4 vCPUs.", "r²SCAN single point with band energies (8 atoms, 441 k-points, bands at 166 k-points): 9 s on 4 vCPUs (AMD EPYC 9R45).", "r²SCAN single point with density of states (8 atoms, 189 k-points, 1,512-point k-mesh for the density of states): 5 s on 4 vCPUs (AMD EPYC 9R05).", "r²SCAN+SOC single point with density of states (8 atoms, 189 k-points, 1,512-point k-mesh for the density of states): 94 s on 4 vCPUs (Intel Xeon).", "Together these used 27 vCPU-minutes."]}}